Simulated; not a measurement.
{"formula": "Sr2MgAg4In3", "space_group": "P-4m2", "property": "orbital make-up of the electronic states", "method": {"name": "r²SCAN, with Löwdin's projections of the states", "program": "our DFT code", "known_error": "In our tests on 61 crystals, our DFT code and VASP agreed within 0.05 eV on a centre and 1 point on a share nine times in ten, but another choice of orbitals often changes a share by 10 to 60% of itself, and typically moves a centre by 0.1 eV, or by 0.3 for an early metal's d and 0.7 for a metal's p."}, "notes": ["Our DFT code projects the states on free atoms' orbitals, made orthogonal by Löwdin's method, and our own script averages over energy, so counts and shares are approximate.", "A shell's centre is the mean energy of the middle 80% of its filled states, over all its element's atoms, and its marks are the means around their 10% and 90% points. Its count includes its share of the bonds, so a formally empty shell has one too.", "Energies are from the Fermi level, and states are counted down to −12 eV, or −17 for In 5s and In 5p. A shell may have gaps between its marks, so its centre is a mean and needn't be a level. Weight in a distant band can pull a mark far out, and the centre too.", "Densities of states are of both spins, and are converged to about 5%, except beside narrow peaks and in dips. Those at the Fermi level are averaged over about 0.1 eV, so beside a steep edge they take in its tail.", "The rest of the states lies in shells that aren't named, such as most elements' outer s, or in no orbital, as between the atoms. Most metals' empty p shells aren't projected on, so their neighbours' counts and shares take in part of that weight.", "The empty d shell of Sr is projected on for the shares, and not for the counts.", "The d shell of Sr is wide enough to take in part of the neighbours' states, so its weight at the Fermi level can be too high.", "These states are calculated without spin–orbit coupling, which would split In 5p."], "structure": {"cell": {"a": 4.661, "c": 11.663}, "sites": [["Sr", "2g", 0, 0.5, 0.2584], ["Mg", "1a", 0, 0, 0], ["Ag", "1c", 0.5, 0.5, 0.5], ["Ag", "1d", 0, 0, 0.5], ["Ag", "2g", 0, 0.5, 0.8647], ["In", "1b", 0.5, 0.5, 0], ["In", "2g", 0, 0.5, 0.6295]], "relaxed_in": "r²SCAN", "starting_structure": "a calculated one from the Alexandria database"}, "values": {"filled_shells": {"Ag 4d": {"electrons_per_atom": 9.8, "centre_eV": -5.1, "lower_mark_eV": -5.6, "upper_mark_eV": -4.5}, "In 5s": {"electrons_per_atom": 1.5, "centre_eV": -5.54, "lower_mark_eV": -7.3, "upper_mark_eV": -1.6}, "In 5p": {"electrons_per_atom": 2.8, "centre_eV": -2.03, "lower_mark_eV": -5.2, "upper_mark_eV": -0.3}}, "states_at_the_fermi_level_per_eV_per_atom": 0.53, "mean_states_per_eV_per_atom_in_ranges_from_the_fermi_level": {"−1.5 to 0 eV": 0.44, "−0.3 to 0 eV": 0.53, "0 to 0.3 eV": 0.55, "0 to 1.5 eV": 0.41}, "shares_at_the_fermi_level_percent": {"In 5p": 50, "Sr 4d": 25, "Ag 4d": 5, "In 5s": 3, "the rest": 17}, "states_at_the_fermi_level_per_eV_per_atom_of_its_element": {"Sr 4d": 0.67, "Ag 4d": 0.061, "In 5s": 0.051, "In 5p": 0.89}}, "ground_state": {"method": "r²SCAN", "program": "our DFT code", "energy_above_hull_meV_per_atom": 66, "magnetic_order": "none"}, "notes_on_the_results": {"notes": ["Within 1.5 eV of the Fermi level the density of states, per eV and atom and averaged over about 0.1 eV, is highest (0.55) at +0.15 eV. Within 1.5 eV of the Fermi level it is lowest (0.30) at +1.25 eV."]}, "run_times": {"this_property": ["Our DFT code, r²SCAN single point with density of states, 2 runs (10 atoms, 192 k-points, 1,176-point k-mesh for the density of states): 38 to 45 s each on 16 vCPUs (AMD EPYC).", "Of these, the runs added for the analysis of the shells (methods run: r²SCAN) used 10 vCPU-minutes.", "Of these, the runs added for the analysis of the Fermi level (methods run: r²SCAN) used 12 vCPU-minutes.", "A calculation may also rest on runs that weren't added for it."]}}